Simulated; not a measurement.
{"fragment": "SiH3", "formula": "SiH3", "covered_by": "CO*, 9 in the cell, or 7.8 a nm²", "face": "NiSi₂(111)", "about": "Part of a network of reactions for the thermal atomic layer deposition of NiSi2 on itself. The slab was cut from the crystal at rev-vdW-DF2's lattice (a = 5.437 Å), and is 10.9 Å thick, with its lowest 50% of atoms held and Si outermost. In rev-vdW-DF2 it had the lowest surface energy of 18 endings of 9 low-index faces that aren't polar, each in its smallest cell, at chemical potentials midway between those of the film's equilibria with its two neighbouring solids. In rev-vdW-DF2's tests of this slab with Cl, CO and an adatom, a finer k-mesh than the energies' moved an energy of adsorption by up to 0.02 eV (2.5%), a wider cell (where the site was the same) by 0.009 eV (1.1%), and more held layers by 0.01 eV (1.2%), where the percentages are of those energies' mean size.", "method": "Plane-wave PAW DFT in our DFT code. rev-vdW-DF2 made the structures and vibrations, from starts that learned potentials proposed, and r²SCAN+rVV10, optB88-vdW and RPBE are single points on those structures. optB88-vdW is close kin to rev-vdW-DF2, so their agreement shows little. RPBE has no dispersion, so it binds large fragments too weakly, to the slab and to each other. A star marks what is adsorbed. Energies are electronic, with no zero-point energy unless they say so. PET-MAD ran with D3 dispersion. The slab is Ni36Si72, with its lowest 54 atoms held, in a cell of 1.15 nm² by 27.5 Å, with a dipole correction. Its k-mesh is 2×2 shifted for structures and 3×3 shifted for energies, which are extrapolated from a Gaussian smearing of 0.2 eV. Each energy had a search for lower electronic states. rev-vdW-DF2's also tested for a magnet, and the other methods have spin only where it found one. In a bond or a structure the slab's atoms are marked (s) and the layer's (l), and z is from the slab's highest atom under the layer alone. Atoms count as bonded within 1.22 times the sum of their covalent radii plus 0.1 Å, and hollows of different stacking aren't told apart. Wavenumbers are with the slab held still, so by the reduced mass the stretch of a bond to one of its atoms is too low, by up to about half where that atom is much the lighter. The layer is held still too, so the stretch of a heavy atom's bond to one of its light atoms can be several times too low. The layer's copies are spectators, and whatever the equation names is added to them. Every structure has that same count, which stay whole on the slab but are arranged anew, and its energy is taken against the layer alone, as its own search arranged it, which needn't be the lowest way. What is added can squeeze the spectators into the rest of a small cell, which can cost more than on a wide face at this coverage. Only a metal atom that is added, bare or in a complex, may bond to spectators, and not if one of its ligands is their like. Any other bond to one counts as another species, and so as another step. Whether such a layer would form, or last at a process's temperature, isn't tested here.", "the_layer_alone_in_rev-vdW-DF2": {"copies_by_their_bonds": {"C to 1 Si": 5, "C to 1 Ni and 1 Si": 4}}, "known_errors": ["Against 9 binding energies of H, O and small molecules on Ru, Rh and Ir, derived from measurements, the mean absolute error was 0.33 eV (29% of the mean size) in rev-vdW-DF2, 0.49 (43%) in r²SCAN+rVV10, 0.33 (29%) in optB88-vdW and 0.29 (25%) in RPBE. In rev-vdW-DF2, all of them were too strong. RPBE's error is mostly that of NH₃ and two alkanes, which it binds too weakly or not at all. In rev-vdW-DF2, 7 differences between them of over 0.2 eV (0.61 on average) were 25% off, and 100% had the right sign. So rev-vdW-DF2 missed our pass mark (0.2 eV and 25%, with differences under 50% off and 85% right in sign). Trends between faces are barely tested. No measured case had a halogen, a precursor or a large ligand, or was on Mo or a compound.", "That check is of clean faces. Among spectators only two values were checked, water's binding among O on Ru and CO's barrier to burning among O on Rh (with 0.44 of a layer, against the measured 0.5), and the mean absolute error was 0.18 eV (20% of the mean size) in rev-vdW-DF2, 0.33 (37%) in r²SCAN+rVV10, 0.18 (21%) in optB88-vdW and 0.27 (30%) in RPBE. These are too few for a pass.", "A lower arrangement may exist. A fragment that is no step's reactant has seldom had such a start.", "Of 161 random states and tops on covered faces, a search twice as long from another seed found one lower by over 0.1 eV for 29 (18%), by 1.12 eV at most, and only a higher one for 25. It found one for 1 of the 2 that had none.", "In 14 random cases with no spin in the narrower cells, VASP's r²SCAN+rVV10 gave the saddles' heights over their two ends within 0.008 eV of this program's on average (1.0% of their mean size), and 0.04 eV at worst."], "search": "The learned potential PET-MAD relaxed 121 starts, and then 64 changes to the lowest. Some were set aside, as two spectators came within bonding distance (42 starts); it bonded to a spectator (9 starts); a spectator rose out of contact with the slab (1 start). Another learned potential relaxed the lowest again. DFT relaxed 4 of the proposed structures.", "reaction": "SiH4(g) → SiH3* + 0.5 H2(g)", "its_energy_eV": {"covered": {"rev-vdW-DF2": -0.66, "r²SCAN+rVV10": -0.68, "optB88-vdW": -0.68, "RPBE": 0.16, "range": "0.84 eV, 154% of their mean size (0.02 eV without RPBE)", "signs": "differ, but only by RPBE's"}, "clean": {"rev-vdW-DF2": -0.65, "r²SCAN+rVV10": -0.75, "optB88-vdW": -0.67, "RPBE": -0.29}}, "rise_from_the_clean_face_eV": {"rev-vdW-DF2": -0.01, "r²SCAN+rVV10": 0.08, "optB88-vdW": -0.01, "RPBE": 0.45, "range": "0.46 eV, 335% of their mean size (0.09 eV without RPBE)", "signs": "too near zero to tell"}, "in_rev-vdW-DF2": {"bonded": "Si to 1 Si", "bonded_on_the_clean_face": "Si to 1 Si", "bonds_to_the_slab_Å": {"Si1–Si(s)": [2.36]}, "own_bonds_Å": {"Si1–H2": 1.5, "Si1–H3": 1.49, "Si1–H4": 1.49}, "bader_charge_e": 0.16, "bader_charges_e": {"Si1": 2.05, "H2": -0.64, "H3": -0.62, "H4": -0.63}, "work_function_eV": {"the_layer_alone": 5.31, "with_it": 5.36}, "wavenumbers_cm-1": "91 123 223 274 474 491 822 889 901 2113 2164 2182", "to_the_nearest_spectators_Å": ["H3–C(l) 2.89", "H2–O(l) 3.10", "Si1–O(l) 3.29"], "structure_Å": "Si1 0.00 0.00 2.00; H2 1.27 -0.79 2.09; H3 -1.15 -0.87 2.38; H4 0.09 1.17 2.92; Si(s) -0.17 0.63 -0.27; C(l) -3.33 -2.01 0.86; O(l) 4.32 -1.36 1.97; O(l) -2.35 2.30 1.90"}, "doubts": ["Some of these results are doubtful; see the notes after them."], "notes_on_the_results": {"doubts": ["The layer itself may not last. In rev-vdW-DF2 a structure of it in which two copies came within bonding distance lay 0.56 eV lower, and was set aside."]}, "run_times": ["a search for a fragment's layers with the learned potential PET-MAD (144 atoms): 4,482 s on 16 vCPUs (AMD EPYC).", "anneals by molecular dynamics, and relaxations with a learned potential, and not DFT (126 atoms): 130 s on one shared H100.", "relaxations with a learned potential, and not DFT, 2 runs (126 to 130 atoms): 2 s each on one shared H100.", "rev-vdW-DF2 relaxation of a slab in our DFT code, 9 runs (126 to 130 atoms): 111 to 413 s each on 16 vCPUs (AMD EPYC, Intel Xeon).", "rev-vdW-DF2 single point on a slab in our DFT code, with a search for lower electronic states, 3 runs (126 to 130 atoms): 56 to 515 s each on 16 vCPUs (AMD EPYC, Intel Xeon).", "a search for a fragment's poses with the learned potential PET-MAD (112 atoms): 227 s on 16 vCPUs (AMD EPYC).", "a search for a fragment's poses among spectators with the learned potential PET-MAD (130 atoms): 1,169 s on 16 vCPUs (Intel Xeon).", "r²SCAN+rVV10 single point on a slab in our DFT code, with a search for lower electronic states, 2 runs (126 to 130 atoms): 180 to 286 s each on 16 vCPUs (AMD EPYC).", "optB88-vdW single point on a slab in our DFT code, with a search for lower electronic states, 2 runs (126 to 130 atoms): 75 to 97 s each on 16 vCPUs (AMD EPYC).", "RPBE single point on a slab in our DFT code, with a search for lower electronic states, 2 runs (126 to 130 atoms): 62 to 78 s each on 16 vCPUs (AMD EPYC).", "rev-vdW-DF2 force constants of an adsorbate by finite differences in our DFT code (130 atoms): 380 s on 16 vCPUs (AMD EPYC)."]}